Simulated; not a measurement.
{"formula": "Ta3Nb", "space_group": "Fm-3m", "property": "optical response and colour of a metal", "method": {"name": "r²SCAN", "program": "dft", "known_error": "In our tests on 21 metals, its reflectance near 633 nm missed the measured one by 4 percentage points in the median, but by 19 to 28 in copper, TiN and AuAl₂, and in an earlier test by 38 in VN."}, "notes": ["The spectrum is that of independent particles, without local fields or spin–orbit coupling. The free electrons' damping isn't calculated, but taken as 0.1 eV. The transitions between bands are smeared by 0.1 eV, and their lifetimes, which would smooth peaks and dips, are left out.", "A reflectance is a flat surface's at normal incidence, and the colour is that of its mirror reflection in daylight. They and ε are means over polarisations. The film is free-standing and has that mean ε, and the sunlight is AM1.5G. The sphere is far smaller than the wavelength, and a value for a range is a mean over photon energy. The dip is the lowest clear local minimum from 390 to 750 nm, and its place is only rough.", "The lowest plasmon is taken as the first energy at which ε₁ rises through zero with an ε₂ under 2, or under 5 if that zero is sharp. The strongest peak of energy loss can lie far higher. Over 8 eV ε₁ often grazes zero, so the plasmon can be many eV wide, and another zero could have counted. Its energy hasn't been tested against measurement."], "values": {"unscreened_plasma_energy_of_free_electrons_eV": 8.83, "lowest_plasmon_eV": 22.01, "interband_onset_eV": null, "reflectance_percent": {"450 nm": 45, "550 nm": 39, "633 nm": 50, "650 nm": 55}, "permittivity_at_633_nm": {"ε1": -3.4, "ε2": 7.8}, "dip_in_reflectance": {"wavelength_nm": 570, "reflectance_percent": 38}, "interband_ε2": {"0.5 eV": 5.5, "0.75 eV": 4.5, "1 eV": 5.9, "1.25 eV": 7.6, "1.5 eV": 7.6, "2 eV": 7.1, "3 eV": 17, "5 eV": 18}, "plasmonic_quality_−ε1/ε2_at_633_nm": 0.43, "colour_CIELAB": {"L*": 70, "a*": 7, "b*": -5, "C*": 9}, "sunlight_absorbed_by_an_opaque_piece_percent": 32, "daylight_through_a_10_nm_film_percent": 40, "absorption_of_a_small_sphere_in_water_um2_per_um3": {"400 to 700 nm": 17, "700 to 1350 nm": 3.9}, "mean_interband_ε2_from_800_to_2500_nm": 6.2}, "structure": {"cell": {"a": 6.61}, "sites": [["Ta", "4a", 0, 0, 0], ["Ta", "8c", 0.25, 0.25, 0.25], ["Nb", "4b", 0.5, 0.5, 0.5]], "relaxed_in": "r²SCAN", "starting_structure": "a calculated one from the Open Quantum Materials Database"}, "ground_state": {"method": "r²SCAN", "program": "dft", "energy_above_hull_meV_per_atom": 10, "magnetic_order": "none"}, "notes_on_the_results": {"notes": ["The mean ε₁ first rises through zero at 2.09 eV, but with an ε₂ of 8.7 that is too damped to count as a plasmon. The lowest zero that is sharp, or has little loss, is the plasmon at 22.01 eV.", "Up to 8 eV, the mean ε₂ of the transitions between bands has local peaks of 17 at 3.2 eV and 23 at 5.4 eV. It is already over 1 at 0.3 eV, the lowest energy that is looked at, so no onset is given. A clear window, in which it stays under 1 just above the plasmon, is looked for only where the plasmon lies under 5 eV.", "Between 0.5 and 5 eV, a small sphere of it in water absorbs with its most prominent peak at 1.96 eV, where its cross-section for each volume is 27 μm² per μm³ and ε is −3.3 + 7.8i. The sphere's plasmon needs ε₁ near −3.5 and a small ε₂."]}, "run_times": {"this_property": ["r²SCAN single point with independent-particle optics (4 atoms, 9×9×9 k-mesh, 42 empty bands): 55 s on 4 vCPUs (AMD EPYC)."]}}